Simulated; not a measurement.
{"formula": "CuInZrTeSe2", "space_group": "Cmcm", "property": "optical response and colour of a metal", "method": {"name": "r²SCAN+rVV10", "program": "dft", "known_error": "In our tests on 21 metals, its reflectance near 633 nm missed the measured one by 4 percentage points in the median, but by 19 to 28 in copper, TiN and AuAl₂, and in an earlier test by 38 in VN."}, "notes": ["The spectrum is that of independent particles, without local fields or spin–orbit coupling. The free electrons' damping isn't calculated, but taken as 0.1 eV. The transitions between bands are smeared by 0.1 eV, and their lifetimes, which would smooth peaks and dips, are left out.", "A reflectance is a flat surface's at normal incidence, and the colour is that of its mirror reflection in daylight. They and ε are means over polarisations. The film is free-standing and has that mean ε, and the sunlight is AM1.5G. The sphere is far smaller than the wavelength, and a value for a range is a mean over photon energy. The dip is the lowest clear local minimum from 390 to 750 nm, and its place is only rough.", "The remaining notes are on the crystal's structure and ground state.", "r²SCAN+rVV10 puts Cu's and Ag's filled d levels too high, so such a compound's gap is typically 0.6 to 1.1 eV too narrow, and can close."], "caution": "Some of these results are doubtful; see the notes after them.", "structure": {"cell": {"a": 3.884, "b": 14.663, "c": 10.498}, "sites": [["Cu", "4c", 0, 0.4676, 0.25], ["In", "4c", 0, 0.7722, 0.25], ["Zr", "4a", 0, 0, 0], ["Te", "4c", 0, 0.0849, 0.25], ["Se", "8f", 0, 0.3765, 0.0589]], "relaxed_in": "r²SCAN+rVV10", "starting_structure": "a calculated one from the Open Quantum Materials Database"}, "values": {"unscreened_plasma_energy_of_free_electrons_eV": null, "polarisation_of_plasmon_and_onset": "none, as they are those of the mean ε", "lowest_plasmon_eV": null, "interband_onset_eV": null, "reflectance_percent": {"450 nm": 42, "550 nm": 43, "633 nm": 48, "650 nm": 48}, "permittivity_at_633_nm": {"ε1": 11, "ε2": 18}, "dip_in_reflectance": {"wavelength_nm": 400, "reflectance_percent": 36}, "interband_ε2": {"0.5 eV": 3.6, "0.75 eV": 3.9, "1 eV": 5.0, "1.25 eV": 4.7, "1.5 eV": 6.7, "2 eV": 17, "3 eV": 10, "5 eV": 8.8}, "colour_CIELAB": {"L*": 72, "a*": 1, "b*": 2, "C*": 2}, "sunlight_absorbed_by_an_opaque_piece_percent": 58, "daylight_through_a_10_nm_film_percent": 30, "width_of_hyperbolic_range_eV": 0.0, "absorption_of_a_small_sphere_in_water_um2_per_um3": {"400 to 700 nm": 12, "700 to 1350 nm": 1.7}, "mean_interband_ε2_from_800_to_2500_nm": 4.7}, "ground_state": {"method": "r²SCAN+rVV10", "program": "dft", "energy_above_hull_meV_per_atom": 109, "magnetic_order": "none"}, "notes_on_the_results": {"notes": ["In this method it is a semimetal, whose few free carriers depend on how the Fermi level is smeared. Their plasma energy comes out about 0.2 eV (0.2 along a, 0.1 along b and 0.2 along c), which is too rough to count as a value, and the plasmon gets none either.", "Up to 8 eV, the mean ε₂ of the transitions between bands has a local peak of 19 at 1.9 eV. It is already over 1 at 0.3 eV, the lowest energy that is looked at, so no onset is given.", "At 633 nm, by axis, ε is 16 + 14i along a, 13 + 14i along b and 4.8 + 28i along c. Depending on the polarisation, it reflects 44% along a, 43% along b and 56% along c, a contrast of 14 points by the unrounded values.", "The absorption of a small sphere of it in water has no strong, clear peak between 0.5 and 5 eV, but rises to 53 μm² per μm³ by 5 eV. The sphere's plasmon needs ε₁ near −3.5 and a small ε₂.", "From 4.53 eV to 5.95 eV, ε₁ is negative for one polarisation and positive for another, and that is the widest of several such stretches. But to count as hyperbolic it has to be larger in size than ε₂ in both, and no such range is 0.05 eV wide. Within that stretch it comes nearest at 5.62 eV, where ε is −1.6 + 8.4i along a, −0.10 + 7.7i along b and 1.3 + 6.9i along c.", "The remaining notes are on the crystal's structure and ground state.", "Spin–orbit coupling takes the ground state's density of states at the Fermi level from 0.03 to 0.05 per eV per atom."]}, "run_times": {"this_property": ["r²SCAN+rVV10 single point with independent-particle optics (12 atoms, 240 k-points, 120-point k-mesh for the optics, 185 bands, k·p interpolation between the k-points): 54 s on 16 vCPUs (AMD EPYC)."]}}